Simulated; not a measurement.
{"formula": "La3Ru2B2N3", "space_group": "I4/mmm", "property": "orbital make-up of the electronic states", "method": {"name": "r²SCAN, with Löwdin's projections of the states", "program": "our DFT code", "known_error": "In our tests on 61 crystals, our DFT code and VASP agreed within 0.05 eV on a centre and 1 point on a share nine times in ten, but another choice of orbitals often changes a share by 10 to 60% of itself, and typically moves a centre by 0.1 eV, or by 0.3 for an early metal's d and 0.7 for a metal's p."}, "notes": ["Our DFT code projects the states on free atoms' orbitals, made orthogonal by Löwdin's method, and our own script averages over energy, so counts and shares are approximate.", "A shell's centre is the mean energy of the middle 80% of its filled states, over all its element's atoms, and its marks are the means around their 10% and 90% points. Its count includes its share of the bonds, so a formally empty shell has one too.", "What a shell has below the lowest energy that is counted, as in the 2s bands of N, O and F, is left out, so its count can be short.", "Energies are from the Fermi level, and states are counted down to −12 eV. A shell may have gaps between its marks, so its centre is a mean and needn't be a level. Weight in a distant band can pull a mark far out, and the centre too.", "Densities of states are of both spins, and are converged to about 5%, except beside narrow peaks and in dips. Those at the Fermi level are averaged over about 0.1 eV, so beside a steep edge they take in its tail.", "The rest of the states lies in shells that aren't named, such as most elements' outer s, or in no orbital, as between the atoms. Most metals' empty p shells aren't projected on, so their neighbours' counts and shares take in part of that weight.", "The d shell of La is wide enough to take in part of the neighbours' states, so its weight in the filled states and at the Fermi level can be too high.", "The f shell of La is empty in the free atom, so its count is mixed in from other states, and its weight in the filled states and at the Fermi level depends much on the projection."], "structure": {"cell": {"a": 3.77, "c": 20.99}, "sites": [["La", "2a", 0, 0, 0], ["La", "4e", 0, 0, 0.3744], ["Ru", "4d", 0, 0.5, 0.25], ["B", "4e", 0, 0, 0.1904], ["N", "2b", 0, 0, 0.5], ["N", "4e", 0, 0, 0.1204]], "relaxed_in": "r²SCAN", "starting_structure": "a calculated one, made by putting other elements into a structure from the Materials Project or the Crystallography Open Database and relaxing it with the learned potential PET-OMat"}, "values": {"filled_shells": {"La 5d": {"electrons_per_atom": 1.5, "centre_eV": -2.87, "lower_mark_eV": -5.7, "upper_mark_eV": -1.1}, "La 4f": {"electrons_per_atom": 0.2, "centre_eV": -2.27, "lower_mark_eV": -5.0, "upper_mark_eV": -0.9}, "Ru 4d": {"electrons_per_atom": 7.2, "centre_eV": -2.53, "lower_mark_eV": -5.5, "upper_mark_eV": -0.6}, "B 2p": {"electrons_per_atom": 2.0, "centre_eV": -4.2, "lower_mark_eV": -6.0, "upper_mark_eV": -1.2}, "N 2p": {"electrons_per_atom": 3.9, "centre_eV": -3.12, "lower_mark_eV": -5.5, "upper_mark_eV": -1.5}}, "states_at_the_fermi_level_per_eV_per_atom": 0.34, "mean_states_per_eV_per_atom_in_ranges_from_the_fermi_level": {"−1.5 to 0 eV": 0.44, "−0.3 to 0 eV": 0.35, "0 to 0.3 eV": 0.36, "0 to 1.5 eV": 0.37}, "shares_at_the_fermi_level_percent": {"Ru 4d": 60, "La 5d": 16, "B 2p": 10, "N 2p": 5, "La 4f": 2, "the rest": 7}, "states_at_the_fermi_level_per_eV_per_atom_of_its_element": {"La 5d": 0.18, "La 4f": 0.025, "Ru 4d": 1.01, "B 2p": 0.18, "N 2p": 0.054}}, "ground_state": {"method": "r²SCAN", "program": "our DFT code", "energy_above_hull_meV_per_atom": 12, "magnetic_order": "none"}, "notes_on_the_results": {"notes": ["Within 1.5 eV of the Fermi level the density of states, per eV and atom and averaged over about 0.1 eV, is highest (1.16) at the lower end of that range. Within 1.5 eV of the Fermi level it is lowest (0.30) at +0.85 eV."]}, "run_times": {"this_property": ["Our DFT code, r²SCAN single point with density of states (10 atoms, 10×10×10 k-mesh, 18×18×18 k-mesh for the density of states): 27 s on 16 vCPUs (AMD EPYC)."]}}